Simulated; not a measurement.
{"material": "amorphous Zn₅₁Sn₄₉ oxide", "family": "amorphous oxide semiconductors", "design": {"base": "Zn", "second": "Sn", "second_percent": 49, "third": null, "third_percent": 0, "fourth": null, "fourth_percent": 0}, "nominal_atomic_percent": {"O": 59.84, "Sn": 19.68, "Zn": 20.48}, "method": "One cell of this glass, which learned potentials quenched from the melt and DFT then relaxed. One cell's values scatter about the glass's. Springs kept the hot anions from pairing. So fast a quench leaves more disorder than a real glass has, and the composition may really crystallise or unmix. VASP then calculated the cells in r²SCAN+rVV10 at one k-point, without spin. A cell counts as relaxed if no force is over 0.15 eV/Å. A learned potential proposes how the ions follow a strain or a field, and directions in which it slides are pinned. That can leave one cell's modulus a fifth too high. The moduli are Voigt's averages, an upper bound. Neighbours are counted within 1.32 times the cation's usual distance to its three nearest anions, and their means are over the cations. The mean bond length averages each kind of bond's median. The formation energy is from the elements' crystals and molecules, whose runs had their own cutoff and k-meshes, with no correction. The electrons' responses are plain r²SCAN's. ε∞ is from our DFT code, by perturbation theory on a 3×3×3 mesh, with the cells as VASP had relaxed them. The ions' part of κ is VASP's, with Born charges from a finite field at one k-point. The spectrum is VASP's, of independent electrons on a 3×3×3 mesh, with the empty bands raised by HSE06's shift. Tauc's line is fitted where α is 30,000 to 200,000 per cm, and no gap is given where it ends well below the cells' lowest transitions. The index is at 633 nm, from our DFT code's ε∞, with that spectrum's dispersion.", "check_against_measurements": {"summary": "Against measurements on dense films and bulk glasses of oxides and oxynitrides, this method's mean error, and its root-mean-square error in a change, were: density 1% low and 5% (45 cases); Young's modulus 18% low and 21% (29 cases); index 1% high and 3% (34 cases); dielectric constant κ 3% low and 37% (76 cases); Tauc gap 13% low and 23% (31 cases, and 1 with no value). Over amorphous materials of all sorts, they were 1% high and 2% for 50 bond lengths, and 1% high and 13% for 53 coordination numbers. No formation energy or thermal conductivity was compared. Those cases had ε∞ from VASP's finite field at one k-point, so the index and κ with our DFT code's ε∞ haven't been compared with measurements.", "properties": {"density": {"bar": "met", "least_change_taken_as_resolved": "12%"}, "Young's modulus": {"bar": "missed, with an error in a change of 21% (23% among films), against a bar of 11% and 64% for predicting no change", "least_change_taken_as_resolved": "26%"}, "refractive index": {"bar": "missed, with an error in a change of 4.1% among films, against a bar of 3.5% and 19% for predicting no change", "least_change_taken_as_resolved": "7%"}, "dielectric constant κ": {"bar": "missed, with an error in a change of 37% (45% among films), against a bar of 15% and 90% for predicting no change", "least_change_taken_as_resolved": "57%"}, "mean bond length": {"bar": "missed, with an error in a change of 2.7% among films, against a bar of 2% and 22% for predicting no change", "least_change_taken_as_resolved": "4%"}, "mean coordination number": {"bar": "missed, with an error in a change of 13% (15% among films), against a bar of 10% and 69% for predicting no change", "least_change_taken_as_resolved": "17%"}}}, "atoms_in_the_cell": {"O": 61, "Sn": 20, "Zn": 21}, "density_g_per_cm3": 6.196, "youngs_modulus_gpa": 125.612, "mean_coordination": 5.098, "mean_bond_length_angstrom": 2.042, "formation_energy_ev_per_atom": -1.69, "static_dielectric_constant": 13.652, "refractive_index": 2.11, "bulk_modulus_gpa": 119.43, "shear_modulus_gpa": 47.411, "electronic_dielectric_constant": 4.226, "hse06_gap_between_levels_at_gamma_ev": 2.365, "failures": [], "structure_from_the_learned_potential": {"cubic_cell_side_angstrom": 10.836, "positions_angstrom": {"O": [[9.969, 8.187, 8.669], [2.87, 7.099, 8.305], [1.983, 9.955, 9.138], [10.52, 2.361, 6.736], [3.656, 5.46, 2.996], [1.028, 3.37, 10.386], [6.052, 7.272, 4.312], [6.205, 4.352, 1.587], [7.917, 6.847, 9.62], [5.35, 9.272, 5.953], [7.506, 2.513, 3.557], [2.201, 1.217, 5.915], [4.671, 1.288, 9.979], [0.121, 9.421, 5.655], [8.372, 9.137, 4.341], [9.559, 10.132, 10.619], [2.102, 1.86, 8.589], [6.561, 4.612, 4.939], [6.078, 6.883, 1.107], [0.476, 4.782, 8.12], [1.995, 2.957, 3.301], [3.559, 4.232, 7.98], [6.064, 4.261, 9.89], [3.868, 9.357, 0.67], [6.201, 0.502, 4.692], [0.419, 9.567, 2.897], [10.763, 6.167, 10.447], [8.931, 7.822, 1.752], [7.278, 1.575, 0.699], [0.697, 5.231, 1.905], [8.951, 4.388, 9.833], [4.61, 8.926, 8.756], [7.885, 8.162, 6.693], [5.151, 1.674, 2.132], [0.578, 6.603, 4.043], [7.218, 0.036, 7.714], [6.356, 9.546, 2.382], [1.955, 4.285, 5.625], [4.333, 0.629, 7.33], [3.33, 0.109, 3.511], [10.312, 3.924, 4.352], [6.812, 2.867, 7.196], [8.84, 0.215, 2.557], [10.057, 2.505, 1.342], [8.726, 5.057, 1.631], [3.212, 6.757, 5.704], [8.906, 5.684, 6.878], [0.622, 6.928, 6.569], [1.908, 0.563, 1.045], [6.703, 9.788, 10.18], [8.768, 0.489, 5.719], [2.807, 8.251, 3.421], [3.23, 6.484, 0.081], [9.548, 1.688, 9.085], [1.407, 8.529, 0.485], [3.82, 3.672, 0.534], [8.433, 6.31, 4.071], [2.825, 9.325, 6.197], [4.433, 2.328, 5.152], [0.041, 1.342, 3.832], [5.679, 6.306, 7.163]], "Sn": [[2.094, 5.578, 7.138], [10.365, 4.342, 0.513], [3.034, 8.331, 9.968], [7.283, 9.94, 5.906], [4.316, 7.887, 7.027], [6.877, 0.686, 2.571], [1.543, 8.075, 5.038], [4.088, 0.061, 5.35], [7.43, 7.939, 3.032], [9.679, 6.082, 8.759], [2.373, 9.74, 2.109], [0.886, 2.623, 5.136], [0.273, 2.769, 8.576], [6.408, 2.628, 5.28], [4.497, 5.472, 1.249], [7.238, 6.357, 5.84], [5.586, 10.75, 8.812], [7.416, 5.437, 0.085], [9.941, 10.486, 4.253], [5.604, 2.644, 0.388]], "Zn": [[2.053, 10.799, 7.405], [0.982, 1.904, 2.002], [1.374, 6.633, 0.816], [5.732, 8.864, 0.678], [5.698, 4.446, 7.984], [10.237, 5.553, 5.384], [0.251, 9.369, 9.802], [7.444, 4.618, 3.172], [10.023, 6.452, 2.67], [2.839, 3.756, 9.741], [3.677, 2.115, 3.23], [1.809, 4.957, 3.544], [9.834, 9.52, 1.546], [9.412, 2.625, 3.208], [9.057, 1.202, 0.044], [2.696, 0.82, 10.179], [8.548, 1.616, 7.406], [9.85, 8.294, 6.761], [4.222, 6.982, 3.973], [8.268, 8.824, 9.648], [3.436, 2.481, 6.998]]}}, "structure_relaxed_by_dft": {"cubic_cell_side_angstrom": 10.817, "positions_angstrom": {"O": [[9.949, 8.168, 8.661], [2.861, 7.084, 8.296], [1.972, 9.934, 9.113], [10.504, 2.357, 6.717], [3.661, 5.445, 3.004], [1.028, 3.357, 10.374], [6.05, 7.27, 4.315], [6.197, 4.339, 1.588], [7.887, 6.829, 9.604], [5.34, 9.256, 5.947], [7.49, 2.512, 3.551], [2.191, 1.208, 5.89], [4.657, 1.295, 9.955], [0.13, 9.421, 5.65], [8.36, 9.115, 4.326], [9.538, 10.112, 10.602], [2.085, 1.854, 8.563], [6.545, 4.608, 4.94], [6.081, 6.88, 1.134], [0.474, 4.773, 8.104], [1.988, 2.961, 3.288], [3.548, 4.23, 7.971], [6.06, 4.241, 9.865], [3.862, 9.349, 0.666], [6.19, 0.5, 4.682], [0.428, 9.541, 2.897], [10.75, 6.151, 10.423], [8.924, 7.8, 1.741], [7.262, 1.575, 0.694], [0.701, 5.217, 1.902], [8.937, 4.37, 9.811], [4.604, 8.912, 8.745], [7.874, 8.148, 6.683], [5.135, 1.674, 2.129], [0.589, 6.595, 4.033], [7.202, 0.038, 7.692], [6.351, 9.533, 2.377], [1.954, 4.278, 5.613], [4.326, 0.635, 7.319], [3.329, 0.107, 3.505], [10.282, 3.916, 4.337], [6.8, 2.863, 7.187], [8.826, 0.217, 2.549], [10.034, 2.492, 1.335], [8.712, 5.046, 1.628], [3.209, 6.742, 5.696], [8.882, 5.66, 6.872], [0.62, 6.921, 6.556], [1.909, 0.564, 1.041], [6.696, 9.78, 10.163], [8.759, 0.491, 5.701], [2.814, 8.237, 3.414], [3.241, 6.482, 0.084], [9.534, 1.669, 9.069], [1.402, 8.514, 0.484], [3.811, 3.677, 0.537], [8.433, 6.296, 4.073], [2.818, 9.307, 6.192], [4.417, 2.328, 5.145], [0.049, 1.334, 3.816], [5.666, 6.297, 7.157]], "Sn": [[2.09, 5.569, 7.126], [10.348, 4.328, 0.518], [3.024, 8.318, 9.948], [7.27, 9.922, 5.89], [4.311, 7.873, 7.019], [6.861, 0.688, 2.566], [1.545, 8.068, 5.026], [4.072, 0.06, 5.349], [7.415, 7.918, 3.013], [9.655, 6.071, 8.743], [2.376, 9.727, 2.106], [0.884, 2.622, 5.117], [0.263, 2.767, 8.562], [6.388, 2.626, 5.272], [4.494, 5.467, 1.257], [7.227, 6.346, 5.835], [5.576, 10.736, 8.797], [7.402, 5.415, 0.086], [9.926, 10.466, 4.24], [5.587, 2.637, 0.389]], "Zn": [[2.002, 10.781, 7.378], [0.982, 1.907, 1.987], [1.374, 6.62, 0.819], [5.722, 8.85, 0.674], [5.672, 4.436, 7.966], [10.211, 5.543, 5.367], [0.246, 9.349, 9.783], [7.444, 4.604, 3.175], [10.012, 6.436, 2.67], [2.825, 3.762, 9.731], [3.664, 2.12, 3.229], [1.817, 4.957, 3.54], [9.829, 9.498, 1.539], [9.393, 2.603, 3.198], [9.04, 1.191, 0.048], [2.686, 0.812, 10.148], [8.54, 1.61, 7.387], [9.842, 8.287, 6.751], [4.225, 6.977, 3.972], [8.255, 8.803, 9.641], [3.42, 2.475, 6.992]]}}, "run_times": ["r²SCAN response to a field in our DFT code, 4 runs (100 to 102 atoms): 32 to 38 s each on one H100."]}